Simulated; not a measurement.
{"formula": "Gd(NO3)(OH)2", "space_group": "P2_1", "property": "relaxed structure and ground state", "method": {"name": "AM05", "program": "VASP 6.6.1", "in_general": "The crystal is relaxed with density functional theory in VASP, a plane-wave PAW code, using AM05, a GGA functional, with spin. DFT starts from a learned potential's guess (PET-MAD or PET-OMat) where that lies near the starting structure, and from the starting structure too where the guess goes far. A few collinear magnetic orders are tried wherever a moment survives, and the relaxation keeps the starting symmetry unless such an order lowers it. All this is at 0 K, for perfectly ordered crystals, without zero-point energy, spin–orbit coupling, a Hubbard U or long-range dispersion forces. VASP gives the energies, forces and stresses, and our own optimiser moves the atoms and the cell, with the stress corrected for the finite cutoff."}, "values": {"volume_Å3_per_atom": 10.23, "density_g_per_cm3": 4.57, "band_gap_eV": 3.3, "least_direct_gap_eV": 3.3, "magnetic_order": "antiferromagnetic", "net_spin_moment_μB_per_formula_unit": 0.0, "largest_atomic_spin_moment_μB": 6.83}, "structure": {"cell": {"a": 6.39, "b": 3.711, "c": 7.8, "beta": 95.47}, "sites": [["Gd", "2a", 0.2401, 0, 0.4135], ["N", "2a", 0.278, 0.3565, 0.0789], ["H", "2a", 0.0809, 1.003, 0.7539], ["H", "2a", 0.3377, 0.4799, 0.6937], ["O", "2a", 0.0138, 0.0092, 0.636], ["O", "2a", 0.1532, 0.0992, 0.0971], ["O", "2a", 0.3084, 0.4784, 0.9383], ["O", "2a", 0.3737, 0.4836, 0.2178], ["O", "2a", 0.3778, 0.4923, 0.5758]], "relaxed_in": "AM05", "starting_structure": "a measured one from the Crystallography Open Database", "before_relaxation": {"space_group": "P2_1", "cell": {"a": 6.355, "b": 3.723, "c": 7.749, "beta": 96.92}, "sites": [["Gd", "2a", 0.2369, 0, 0.4086], ["N", "2a", 0.2769, 0.3697, 0.0728], ["H", "2a", 0.0838, 0.9987, 0.7533], ["H", "2a", 0.3261, 0.4976, 0.6797], ["O", "2a", 0.02, 0.0097, 0.6403], ["O", "2a", 0.1529, 0.1111, 0.0842], ["O", "2a", 0.3104, 0.5017, 0.9319], ["O", "2a", 0.371, 0.4787, 0.2138], ["O", "2a", 0.3785, 0.5037, 0.5749]]}}, "measured": ["Measured at an unlisted temperature: a = 6.355 Å, b = 3.723 Å, c = 7.749 Å and β = 96.92° (Song et al., Chemistry of Materials, 2017; COD 4002700). The relaxed volume is 1.2% larger. In the measured cell, the relaxed fractional coordinates put every atom within 0.13 Å of its measured place."], "notes_on_the_results": {"notes": ["Relaxed Gd(NO₃)(OH)₂: space group P2_1, 18 atoms in the primitive cell, 10.23 Å³ per atom, 4.57 g/cm³", "Neighbours: Gd has 9 O at 2.35 to 2.64 Å. N has 3 O (1 at 1.22, 1 at 1.26 and 1 at 1.28 Å). H1 has 1 O at 0.98 Å, and faces 1 O at 2.63 Å (O–H···O 132°). H2 has 1 O at 0.98 Å, and faces 1 O at 1.93 Å (O–H···O 170°). O1 and O5 have 1 H at 0.98 Å and 3 Gd at 2.35 to 2.50 Å. O2 has 1 N at 1.26 Å and 1 Gd at 2.50 Å. O3 has 1 N at 1.22 Å. O4 has 1 N at 1.28 Å and 2 Gd at 2.55 and 2.64 Å. The shortest Gd–N distance is 2.96 Å and Gd–Gd 3.71 Å.", "The strongest bonds, judged by their lengths, form layers, and the shortest contact between those is H–O at 1.93 Å. Between atoms other than H it is O–O at 2.90 Å.", "DFT ends in this structure both from the starting structure and from a learned potential's guess.", "Elemental O couldn't be calculated in AM05, so there is no formation energy.", "Magnetism: antiferromagnetic, with no net moment. Spins are parallel out to 3.71 Å, and opposed in all of the Gd–Gd pairs at 3.93 Å. The spins form alternating (100) layers, 3.0 to 3.3 Å apart. The moments within atomic spheres, whose radii are about 0.4 of each atom's shortest bond and so grow with it, are Gd ±6.83 μB.", "No state is clearly lower than this one, of those found from ten collinear starts. On the structure relaxed from parallel spins, rougher runs with fewer k-points give the states these energies in meV per Gd, by the share of Gd–Gd pairs that are opposed: all at 3.71 Å, half at 3.93 Å and half at 7.12 Å, −1.9; none at 3.71 Å, all at 3.93 Å and none at 7.12 Å, −1.3; none at 3.71 Å, half at 3.93 Å and none at 7.12 Å, −1.1; none at 3.71 Å, half at 3.93 Å and all at 7.12 Å, −1.0; this order (none at 3.71 Å, all at 3.93 Å and all at 7.12 Å), −0.9; parallel, 0. With each relaxed and with the full k-points, this state lies 0.9 meV per Gd below parallel spins. The list leaves out further states, from −0.4 up.", "Band gap (AM05): 3.30 eV, direct, at a point near k = (0.42, 0.41, −0.09). The conduction bands are as low at the zone-boundary point k = (0.5, 0.5, 0), to within 0.01 eV. Here k is in the reciprocal axes of the conventional cell."]}, "run_times": {"this_calculation": ["VASP, AM05 single point, 16 runs (spin-polarised, light settings): from 36 s (18 atoms, 32 k-points) to 4.1 min (36 atoms, 16 k-points) on 32 vCPUs, summing to 28 min.", "The learned potential PET-OMat, finite-difference Hessian to precondition DFT's relaxation, 6 runs: from 11 s (18 atoms) to 24 s (36 atoms) on 4 vCPUs (AMD EPYC), summing to 91 s.", "VASP, AM05 relaxation, 6 runs (spin-polarised): from 4.0 min (18 atoms, 32 k-points, 6 steps) to 19 min (36 atoms, 60 k-points, 3 steps) on 32 vCPUs, summing to 51 min.", "VASP, AM05 single point with band energies (18 atoms, 120 k-points, bands at 289 k-points, spin-polarised): 6.0 min on 32 vCPUs (AMD EPYC).", "Together these used 45 vCPU-hours."]}}